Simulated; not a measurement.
{"step": "CH4* → CH3* + H*", "face": "NbSi₂(10-12)", "about": "Part of a network of reactions for the thermal atomic layer deposition of NbSi2 on itself. The slab was cut from the crystal at rev-vdW-DF2's lattice (a = 4.810, c = 6.607 Å), and is 7.6 Å thick, with its lowest 52% of atoms held and Si outermost. In rev-vdW-DF2 it had the lowest surface energy, by only 1 to 3%, of 24 endings of 6 low-index faces that aren't polar, each in its smallest cell, at chemical potentials midway between those of the film's equilibria with its two neighbouring solids. In rev-vdW-DF2's tests of this slab with Cl, CO and an adatom, a finer k-mesh than the energies' moved an energy of adsorption by up to 0.006 eV (0.5%), a wider cell (where the site was the same) by 0.01 eV (1.0%), and more held layers by 0.03 eV (2.5%), where the percentages are of those energies' mean size.", "method": "Plane-wave PAW DFT in our DFT code. rev-vdW-DF2 made the structures and vibrations, from starts that learned potentials proposed, and r²SCAN+rVV10, optB88-vdW and RPBE are single points on those structures. optB88-vdW is close kin to rev-vdW-DF2, so their agreement shows little, and RPBE has no dispersion, so it binds large fragments too weakly. A star marks what is adsorbed. Each fragment is alone in its cell on a clean face, where a film that grows is crowded and rough. Energies are electronic, with no zero-point energy unless they say so. The slab is Nb27Si60, with its lowest 45 atoms held, in a cell of 1.53 nm² by 25 Å, with a dipole correction. Its k-mesh is 2×2 shifted for structures and 3×3 shifted for energies, which are extrapolated from a Gaussian smearing of 0.2 eV. Each energy had a search for lower electronic states. rev-vdW-DF2's also tested for a magnet, and the other methods have spin only where it found one. Wavenumbers are with the slab held still, so by the reduced mass the stretch of a bond to one of its atoms is too low, by up to about half where that atom is much the lighter. Reactants and products are each at their lowest found, and apart, from runs that aren't among those timed here. Free molecules and solids were relaxed in rev-vdW-DF2 too, in cells and meshes of their own, and each method has one cutoff for them and the slab. Atoms count as bonded within 1.22 times the sum of their covalent radii plus 0.1 Å, and hollows of different stacking aren't told apart.", "search": "The learned potential PET-MAD began 18 scans and 40 guesses with the bonds half made, and refined the lowest, which it also tried at 24 other places. Another learned potential climbed from 32 copies of the lowest tops. DFT tried 2 of the lowest paths, and a lower one may exist. Moves between sites and conformers are taken to be faster than the step. One calculator jumped between all these structures, which is the likely cause of any warning on its trajectory's energy.", "known_errors": ["Against 15 barriers of small molecules on Ru, Rh, Ir and NiAl, derived from measurements (three are those of functionals that match molecular beams, one of them RPBE), the mean absolute error was 0.41 eV (46% of the mean size) in rev-vdW-DF2, 0.50 (55%) in r²SCAN+rVV10, 0.35 (39%) in optB88-vdW and 0.16 (18%) in RPBE. On average rev-vdW-DF2 put the 7 from the gas 0.56 eV (77%) too low, the 5 splittings on the surface 0.29 eV (31%) too low and the 3 recombinations 0.28 eV (22%) too high. In rev-vdW-DF2, 29 differences between them of over 0.2 eV (0.87 on average) were 58% off, and 86% had the right sign. So rev-vdW-DF2 missed our pass mark (0.2 eV and 25%, with differences under 50% off and 85% right in sign). RPBE met it. Trends between faces are barely tested. No measured case had a halogen, a precursor or a large ligand, or was on Mo or a silicide.", "A random 162 steps were searched again on PET-MAD alone, about three times as hard and from another seed. In rev-vdW-DF2 its top was over 0.1 eV lower (about 14% of a typical barrier) in 24, and that much higher in 11. Only 10 of the lower ones were converged saddles that lead to the products, and those were at most 0.5 eV lower.", "As a test of the program alone, VASP made r²SCAN+rVV10 single points on the same structures for 1099 steps of smaller fragments without spin. Its barriers differed from our DFT code's by a mean 0.004 eV (0.6% of their mean size), and by at most 0.03."], "outcome": "The top is a saddle that was converged on DFT's forces, with a negative curvature along its mode. DFT relaxations from its two sides gave the structures before and after it. Those could stop at 0.05 eV/Å, so either may be a shelf and no true minimum.", "top_above_the_reactants_eV": {"rev-vdW-DF2": 1.11, "r²SCAN+rVV10": 0.99, "optB88-vdW": 1.18, "RPBE": 1.38, "range": "0.39 eV, 33% of their mean size (0.19 eV without RPBE)"}, "top_above_the_free_molecule_eV": {"rev-vdW-DF2": 0.97, "r²SCAN+rVV10": 0.85, "optB88-vdW": 1.0, "RPBE": 1.44, "range": "0.59 eV, 55% of their mean size (0.15 eV without RPBE)", "signs": "agree"}, "reaction_energy_eV": {"rev-vdW-DF2": -0.41, "r²SCAN+rVV10": -0.58, "optB88-vdW": -0.32, "RPBE": -0.03, "range": "0.55 eV, 164% of their mean size (0.26 eV without RPBE)", "signs": "too near zero to tell"}, "rates": {"about": "By transition-state theory, at kT/h over the highest in free energy of the top and the two sides, with no tunnelling, diffusion or count of equivalent paths. Where two fragments meet, a constant is per site, and is to be multiplied by both coverages. The adsorbate's atoms vibrate harmonically on a rigid slab, with imaginary modes and those under 50 cm⁻¹ raised to that, which understates the entropy of what is loosely bound.", "°C": [200, 300, 400], "forward": {"rev-vdW-DF2_zero_point_change_to_the_top_eV": -0.12, "rev-vdW-DF2_prefactor_over_the_top_at_300_°C_per_s": "1.2e+10", "log10_rate_constant_per_s": {"rev-vdW-DF2": [-0.4, 1.4, 2.7], "r²SCAN+rVV10": [0.9, 2.4, 3.5], "optB88-vdW": [-1.2, 0.8, 2.1], "RPBE": [-3.4, -1.1, 0.6], "range": [4.3, 3.5, 2.9], "range_without_RPBE": [2.1, 1.6, 1.4]}}, "backward": {"rev-vdW-DF2_zero_point_change_to_the_top_eV": -0.04, "rev-vdW-DF2_prefactor_over_the_top_at_300_°C_per_s": "1.9e+13", "log10_rate_constant_per_s": {"rev-vdW-DF2": [-2.5, 0.3, 2.3], "r²SCAN+rVV10": [-3.1, -0.1, 1.9], "optB88-vdW": [-2.3, 0.4, 2.4], "RPBE": [-1.5, 1.2, 3.0], "range": [1.6, 1.3, 1.1], "range_without_RPBE": [0.8, 0.5, 0.5]}}, "from_the_gas": {"about": "Of an ideal gas that is trapped at every collision, and then either leaves or takes this step, on 15 sites a nm².", "collisions_per_site_and_s_at_10_Pa": [20000.0, 18000.0, 17000.0], "log10_chance_per_collision": {"rev-vdW-DF2": [-11.8, -10.1, -8.8], "r²SCAN+rVV10": [-10.5, -9.0, -7.9], "optB88-vdW": [-12.2, -10.4, -9.1], "RPBE": [-16.8, -14.2, -12.4], "range": [6.3, 5.2, 4.5], "range_without_RPBE": [1.7, 1.4, 1.2]}}}, "in_rev-vdW-DF2": {"apart": {"CH4*": "no bond to the slab", "CH3*": "C to 1 Nb and 1 Si; H to 1 Nb", "H*": "H to 1 Nb and 1 Si"}, "along_the_path": {"before": {"eV_against_the_top_on_the_structures_mesh": -1.07, "parting_C1–H3_Å": 1.1, "bonded": "no bond to the slab"}, "top": {"eV_against_the_top_on_the_structures_mesh": 0.0, "parting_C1–H3_Å": 1.6, "bonded": "C to 1 Nb; H to 1 Nb and 1 Si"}, "after": {"eV_against_the_top_on_the_structures_mesh": -1.21, "parting_C1–H3_Å": 2.87, "bonded": "C to 1 Nb and 1 Si; H to 1 Nb; H to 1 Nb and 1 Si"}}, "at_the_top": {"bonds_to_the_slab_Å": {"C1–Nb(s)": [2.48], "H3–Si(s)": [1.83], "H3–Nb(s)": [1.92]}, "own_bonds_Å": {"C1–H2": 1.1, "C1–H4": 1.1, "C1–H5": 1.1}, "bader_charge_e": -0.46, "bader_charges_e": {"C1": -0.31, "H2": 0.02, "H3": -0.2, "H4": 0.02, "H5": 0.01}, "work_function_eV": {"clean": 4.98, "with_it": 4.79}, "d_band_centre_of_the_bonded_atoms_when_clean_eV": 0.64, "largest_move_of_a_slab_atom_Å": 0.8, "wavenumbers_cm-1": "985i 112 176 249 334 530 756 892 1140 1402 1405 1519 2936 3014 3037", "structure_Å": "C1 0.00 0.00 1.77; H2 -0.49 0.80 2.33; H3 -1.31 -0.33 0.92; H4 1.08 0.21 1.72; H5 -0.14 -0.96 2.28; Nb(s) -0.38 0.19 -0.67; Si(s) -2.73 -0.99 -0.04"}}, "notes": ["No barrier was sought between the gas and its adsorbed state."], "notes_on_the_results": {"doubts": ["The top moves an atom of the slab by 0.8 Å, so it doesn't simply lie on the face as that was cut."]}, "run_times": ["a search for a fragment's poses with the learned potential PET-MAD (92 atoms): 174 s on 16 vCPUs (Intel Xeon).", "a search for a step's saddles with the learned potential PET-MAD (92 atoms): 939 s on 16 vCPUs (AMD EPYC).", "rev-vdW-DF2 search for a saddle and its ends in our DFT code, with the learned potential PET-MAD choosing the steps (92 atoms): 891 s on 16 vCPUs (AMD EPYC).", "rev-vdW-DF2 relaxation of a slab in our DFT code (87 atoms): 33 s on 16 vCPUs (AMD EPYC).", "rev-vdW-DF2 single point on a slab in our DFT code, with a search for lower electronic states, 3 runs (87 to 92 atoms): 16 to 623 s each on 16 vCPUs (AMD EPYC, Intel Xeon).", "r²SCAN+rVV10 single point on a slab in our DFT code, with a search for lower electronic states, 2 runs (87 to 92 atoms): 89 to 119 s each on 16 vCPUs (AMD EPYC).", "optB88-vdW single point on a slab in our DFT code, with a search for lower electronic states, 2 runs (87 to 92 atoms): 48 to 49 s each on 16 vCPUs (AMD EPYC).", "RPBE single point on a slab in our DFT code, with a search for lower electronic states, 2 runs (87 to 92 atoms): 24 to 37 s each on 16 vCPUs (AMD EPYC).", "searches for saddles and their ends with a learned potential, and not DFT (92 atoms): 18 s on one shared H100.", "rev-vdW-DF2 force constants of an adsorbate by finite differences in our DFT code (92 atoms): 481 s on 16 vCPUs (AMD EPYC)."]}